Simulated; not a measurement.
{"formula": "Sr3Ca2YTe6", "space_group": "C2/m", "property": "electric field gradients and quadrupole couplings", "method": {"name": "r²SCAN+rVV10", "program": "dft", "known_error": "In our tests on 74 crystals, 83 quadrupole couplings of various elements lay typically 10% from the measured ones, and within 25% four times in five, though small ones can be far off."}, "notes": ["The gradients are for atoms at rest. Vzz is the tensor's principal value of largest size. A coupling is the size of eQVzz/h, for the isotope's tabulated quadrupole moment Q (Stone, IAEA, INDC(NDS)-0833, 2021). A site's number counts its element's sites in the structure's order.", "Spin–orbit coupling is left out, which can move the gradients at and beside Te. In our tests it moved some heavy elements' by next to nothing, and Bi's in Bi₂Se₃ by over half."], "caution": "Some of these results are doubtful; see the notes after them.", "values": {"sites": {"Sr1": {"Vzz_1e21_V_per_m2": -1.9, "asymmetry": 0.25, "isotope": "87Sr", "quadrupole_coupling_size_MHz": 14.0, "highest_NQR_line_MHz": 2.33}, "Sr2": {"Vzz_1e21_V_per_m2": 1.13, "asymmetry": 0.49, "isotope": "87Sr", "quadrupole_coupling_size_MHz": 8.32, "highest_NQR_line_MHz": 1.36}, "Ca": {"Vzz_1e21_V_per_m2": 0.16, "asymmetry": 0.33, "Vzz_axis": "at 70° to its shortest bond (to Te)", "isotope": "43Ca", "quadrupole_coupling_size_MHz": 0.157, "highest_NQR_line_MHz": 0.033}, "Y": {"Vzz_1e21_V_per_m2": null}, "Te1": {"Vzz_1e21_V_per_m2": 3.32, "asymmetry": 0.08}, "Te2": {"Vzz_1e21_V_per_m2": 0.92, "asymmetry": 0.5}, "Te3": {"Vzz_1e21_V_per_m2": -3.72, "asymmetry": 0.27}}}, "structure": {"cell": {"a": 19.908, "b": 4.543, "c": 9.16, "beta": 103.53}, "sites": [["Sr", "2a", 0, 0, 0], ["Sr", "4i", 0.3325, 0, 0.6674], ["Ca", "4i", 0.3333, 0, 0.165], ["Y", "2c", 0, 0, 0.5], ["Te", "4i", 0.1611, 0, 0.589], ["Te", "4i", 0.1693, 0, 0.0764], ["Te", "4i", 0.4976, 0, 0.2626]], "relaxed_in": "r²SCAN+rVV10", "starting_structure": "a calculated one from the Alexandria database"}, "ground_state": {"method": "r²SCAN+rVV10", "program": "dft", "energy_above_hull_meV_per_atom": 22, "magnetic_order": "none"}, "notes_on_the_results": {"notes": ["In 10²¹ V/m², Vzz comes out as −0.42 (asymmetry 0.57) at Y. That isn't given as a value, since it changes much with the k-points.", "At Sr1, Sr2, Te1, Te2 and Te3, a coarser mesh of k-points may change the gradient by up to a quarter, or by 0.04 × 10²¹ V/m² where it is small.", "The remaining notes are on the crystal's structure and ground state.", "The ground state's Fermi level lies about 0.7 eV above a gap of about 1.6 eV, with 1 electron between them for every 12 atoms."]}, "run_times": {"this_property": ["r²SCAN+rVV10 single point with electric field gradients, 2 runs (12 atoms): 21 s (240 k-points) and 33 s (525 k-points) on 16 vCPUs (AMD EPYC)."]}}